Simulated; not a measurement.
{"formula": "ScCo4Al3", "space_group": "P4/mmm", "property": "magnetocrystalline anisotropy and orbital moments", "method": {"name": "r²SCAN with spin–orbit coupling, in the projected form, by second variation, summed by tetrahedra, without the spins' canting", "program": "dft", "known_error": "On 20 ferromagnetic metals in our tests, given their measured structures and orders, it had the measured easy direction for 16 and the anisotropy constant within a factor of two for 10, but another order can reverse its sign. r²SCAN has no unique form for spins that can tilt. On 60 random magnets with small cells, in the DFT code but with smearing, older PAW data and coarser k-meshes, the spin–orbit part in its multicollinear form, which we trust less, differed from the projected form's by a median of 21%, and had the other sign for 6."}, "notes": ["The anisotropy is for 0 K, and includes the dipolar energy. We haven't tested the orbital moments against measurements.", "The remaining notes are on the crystal's structure and ground state.", "r²SCAN puts the magnetic metals Cr, Fe and Co too low in energy beside many of their compounds, so one that has been made can seem unstable, most of all where that element is among its competing phases.", "r²SCAN can give a metal moments that are too large, or that the real one lacks, and can choose the wrong order."], "caution": "The crystal's structure or ground state is in some doubt; see the notes after the results.", "values": {"anisotropy_constant_MJ_per_m3": 0.12, "anisotropy_energy_meV_per_magnetic_atom": 0.019, "easy_axis": "[1 −1 0]", "hard_axis": "[110]", "direction_is_clear_of_the_k_point_error": true, "orbital_moments_μB": {"spins along [1 −1 0]": {"Co": 0.029}, "spins along c": {"Co": 0.033}}}, "structure": {"cell": {"a": 4.126, "c": 5.802}, "sites": [["Sc", "1a", 0, 0, 0], ["Co", "4i", 0, 0.5, 0.2636], ["Al", "1b", 0, 0, 0.5], ["Al", "1c", 0.5, 0.5, 0], ["Al", "1d", 0.5, 0.5, 0.5]], "relaxed_in": "r²SCAN", "starting_structure": "a calculated one from the Alexandria database"}, "ground_state": {"method": "r²SCAN", "program": "dft", "energy_above_hull_meV_per_atom": 16, "magnetic_order": "antiferromagnetic"}, "notes_on_the_results": {"notes": ["In the calculated order, spins are opposed in all of the Co–Co pairs at 2.74 Å and in half at 2.92 Å. The real crystal's pattern can be another.", "Spin–orbit coupling is added to the collinear state by second variation. In r²SCAN the spin moments within atomic spheres are Co ±0.81 μB.", "The easiest direction is [1 −1 0]. Spins along c cost 0.0187 meV per magnetic atom more, and along [110], the hardest, 0.0584. The barrier between the first two is K = 0.122 MJ/m³, to within about 0.010 from the k-points and how they are summed. The order has less symmetry than the crystal, and these directions are for one of its domains.", "In meV per magnetic atom, the energy along c less that along [1 −1 0] is made of +0.0167 from spin–orbit coupling in second variation with smearing, −0.0005 from removing the smearing and +0.0025 from the dipolar fields between the atoms (without a sample's shape). Half the change in each element's spin–orbit energy is Sc +0.0010, Co +0.0161, Al −0.0005. That splits what two elements cause together equally between them, and would add up to the first part if second order were exact.", "Orbital moments are means over a site's atoms, projected on orthogonalised (Löwdin) atomic orbitals, in second variation, and positive where parallel to the atom's spin.", "The dipolar part is summed over the spin density of the run without spin–orbit coupling. It leaves out each atom's field on itself, taking an atom to be all the points that lie nearest to it. With touching spheres as the atoms, it would be +0.0018 meV per magnetic atom, in place of +0.0025.", "In its projected form, r²SCAN sees the spin density only along the direction that is being tested, so a tilt of the spins away from that direction has no exchange field. Symmetry lets the spins cant when they lie along some of these directions. The projected form leaves out the energy of that canting, which can exceed the whole anisotropy, and reverse its sign.", "The finest k-mesh has 1,960 points. The directions' energies are summed on it by tetrahedra, which have no smearing but converge more slowly with the k-mesh. The density, the spin and orbital moments and the elements' shares have a Gaussian smearing of 0.1 eV. The PAW data and the cutoff, of 561 eV, are the defaults of the DFT code.", "The remaining notes are on the crystal's structure and ground state.", "In its magnetic order, a distortion strains the crystal by up to 1.3%, which is averaged out in the structure that is given."]}, "run_times": {"this_property": ["r²SCAN single point (16 atoms, 245 k-points, spin-polarised): 46 s on 8 vCPUs (Intel Xeon).", "NumPy and SciPy, dipolar sum over the spin density: 9 s on 8 vCPUs (Intel Xeon).", "r²SCAN single point with force-theorem magnetic anisotropy, continued from the converged state (16 atoms, 245 k-points, 1,960-point k-mesh for the non-self-consistent bands, spin-polarised): 6.5 min on 8 vCPUs (Intel Xeon).", "Together these used 59 vCPU-minutes."]}}